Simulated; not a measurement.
{"formula": "Hf4Ni3Ir", "space_group": "Pmm2", "property": "Mössbauer parameters", "of": {"nucleus": "193Ir"}, "method": {"name": "r²SCAN", "program": "dft", "known_error": "These runs use's own PAW data, which differ from the ground state's."}, "notes": ["Spin–orbit coupling is left out, which can move the gradients at and beside Hf and Ir. In our tests it moved some heavy elements' by next to nothing, and Bi's in Bi₂Se₃ by over half."], "values": {"sites": {"Ir": {"isomer_shift_mm_per_s": 2.33, "quadrupole_splitting_mm_per_s": 4.1, "Vzz_1e21_V_per_m2": 26.2, "asymmetry": 0.3, "Vzz_axis": "along a"}}}, "structure": {"cell": {"a": 3.252, "b": 4.14, "c": 9.846}, "sites": [["Hf", "1a", 0, 0, 0], ["Hf", "1b", 0, 0.5, 0.2894], ["Hf", "1c", 0.5, 0, 0.5047], ["Hf", "1d", 0.5, 0.5, 0.7797], ["Ni", "1a", 0, 0, 0.7234], ["Ni", "1b", 0, 0.5, 0.5615], ["Ni", "1c", 0.5, 0, 0.2385], ["Ir", "1d", 0.5, 0.5, 0.0575]], "relaxed_in": "r²SCAN", "starting_structure": "a calculated one from the Alexandria database"}, "ground_state": {"method": "r²SCAN", "program": "dft", "energy_above_hull_meV_per_atom": 12, "magnetic_order": "none"}, "notes_on_the_results": {"notes": ["The parameters are for atoms at rest. Velocities are for the γ ray of 73 keV. The splitting has the sign of eQVzz, for the ground level's tabulated quadrupole moment Q of +751 mb (Stone, IAEA, INDC(NDS)-0833, 2021).", "By Löwdin's projections in the DFT code, Ir's d orbitals hold 8.02 electrons, and dxy + dx²−y² − (dxz + dyz)/2 − dz² is −0.02, with z along the axis of Vzz. These counts move charge from anions to cations, so they compare only between sites with like neighbours, and to about 0.03 electron. A positive imbalance makes Vzz more positive, but uneven p orbitals, which aren't counted, often outweigh it.", "The isomer shift is against Ir metal, from the density at the nucleus by a straight line that is fitted to the measured shifts of 7 sites. So few sites make the known error itself unsure, and five of them are complex ions, which we calculated in salts of our own choice."]}, "run_times": {"this_property": ["r²SCAN single point with electric field gradients (8 atoms, 2,856 k-points): 94 s on 16 vCPUs (Intel Xeon).", "r²SCAN single point with electric field gradients on a coarser k-mesh as a check (8 atoms, 1,430 k-points): 3.0 min on 4 vCPUs (Intel Xeon).", "r²SCAN single point (8 atoms, 672 k-points): 1.8 min on 4 vCPUs (AMD EPYC).", "Together these used 44 vCPU-minutes."]}}